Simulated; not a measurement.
{"subject": "A step of wet etching: the Si–H bond of Si(GeH₃)₃–H, attacked in water by H₂SO₅, as an oxidant, with 3 further water molecules", "context": "The cluster is a free molecule that stands for one site of SiGe, with no lattice to hold it. The etchant is met in sulfuric acid with H₂O₂. Clusters and etchants are crossed systematically, so this needn't be a workable etch, and one step's rate isn't a film's etch rate.", "cluster_smiles": "[GeH3][Si:1]([GeH3])([GeH3])[H:2]", "etchant_smiles": "[OH:3][O:4]S(O)(=O)=O", "numbered_atoms": "1 is the centre, 2 leaves it, and 3 or an atom like it attacks, and parts from 4. Protons on N, O, S and halogens are free to move, so the names are of the starting forms.", "total_charge": 0, "method": {"search": "A learned potential (OrbMol-v2), with a correction for the solvent that we fitted to DFT, searched at random for the complexes, intermediates and saddles, with protons passing directly or by way of the other molecules. It kept only paths on which the named etchant breaks the named bond, though a water may bind the centre too, and which leave the cluster's other bonds whole. So an attack by another of the molecules, on another bond or on a capping group may be faster. Most of that search ran on a quicker network that we taught to copy the potential, which then refined the lowest. A further search sought only a 1,2-shift, in which the oxidant's O binds one end of the bond, and the other end moves on to it as the oxidant splits. All structures are closed shells, so no path by way of radicals, or of the solid's own electrons and holes, was searched.", "structures_and_vibrations": "B3LYP-D4 in PySCF, in a C-PCM continuum of water with SMD's radii (but at least 2 Å for metals), then converged the lowest candidates, followed each saddle downhill to both its ends by relaxations in short steps, and gave the vibrations, by differences of its forces. Its basis is def2-SVP on H to F, and def2-TZVP on heavier atoms without the main groups' f functions, with diffuse functions on N, chalcogens and halogens. Every structure, vibration and energy here is from DFT or beyond. ", "energies": "Final energies are single points by PySCF, in the def2-TZVPD basis with density fitting, in SMD's continuum of water at 25 °C, with SMD18's radii for Br and I and at least 2 Å for each metal. Elements past Kr have def2's scalar-relativistic core potentials, and there is no other relativity, no spin–orbit coupling and no counterpoise correction. The second continuum is C-PCM, with 1.2 times the van der Waals radii (1.32 Å for H, and at least 2.4 Å for metals) and no surface tensions. The values in a vacuum are on the same structures. There most ions with two or more negative charges don't bind their last electrons, which only the basis holds in. CCSD(T) is a composite estimate of its basis limit in a vacuum, with ωB97M-V's solvation energy added: Hartree–Fock in quadruple zeta, MP2's correlation extrapolated from triple and quadruple zeta (both by PySCF), and Psi4's DLPNO-CCSD(T) less its local MP2 in triple zeta, with its normal cut-offs, but for a tight one on pairs and looser ones on triples. The bases are jun-cc-pV(n+d)Z for H, B to F and Al to Cl, cc-pwCVnZ for the d block, and aug-cc-pwCVnZ less its highest diffuse shell for the heavier p block, with core potentials from Cu on. The d block's outer cores and the heavier p block's d shells are correlated, and other cores are frozen. On 14 small reactions of ours, the local approximation was 0.014 eV (0.6% of their mean size) from canonical CCSD(T) on average, and at most 0.04 eV (3%), and bound every complex a little too weakly.", "charges_and_bond_orders": "Charges, Wiberg's bond orders (both in intrinsic atomic orbitals) and frontier levels are ωB97M-V's in SMD. Atoms are numbered by their lines in that point's own structure, and angles are in degrees.", "free_energies": "A free energy adds to each method's energy the zero-point and thermal terms of a rigid rotor and harmonic oscillator, with Grimme's free-rotor entropy for soft modes, at 1 mol/L. Each state is the lowest arrangement that was found for it, with no symmetry number or entropy of conformers, so values are for one bond. Changes of conformer and of hydrogen bonds, the moves of protons away from an intermediate's centre or within the reactants' and products' complexes, and a metal's uptake of water are all taken to be fast.", "barriers_and_rates": "The barrier is the largest rise in free energy along the path, from the separate reactants, their complex, or any intermediate that is reached before that rise's top. B3LYP-D4, with estimated thermal terms, judges which minima off the path are so reached. But where such a minimum seemed deep enough to raise the barrier, and its way in lay within about 30 kJ/mol of that top, ωB97M-V at 25 °C settles it for all methods. Every method's barrier is along the path that is lowest by ωB97M-V, which needn't be its own lowest. Rates are Eyring's, with no tunnelling or recrossing. The continuum is that of pure water at 25 °C at every temperature, which is a rough stand-in for a hot or concentrated bath, and its own entropy is counted in the energy. Bringing molecules together costs a gas's entropy here, so a barrier from the separate reactants probably grows too fast with temperature, by roughly 15 kJ/mol in 100 K, and these rates give no reliable activation energy."}, "known_errors": "These calculations missed their check against measurements, in every method. On 31 measured rates of molecules in water, ωB97M-V's barriers are 13 kJ/mol (17%) off on average, which is over a hundredfold in rate. It orders 49 of 53 clearly different pairs of molecules' rates rightly, but its differences are about as far off as the measured ones are large. Against 19 etch rates of Si, Ge and their compounds, each taken as one site's barrier, it's 27 kJ/mol (30%) off, and orders only 16 of 21 clear pairs rightly, so it doesn't predict selectivities. Its 22 activation energies are 30 kJ/mol (51%) too low on average. No molecule tested an oxidation, fluoride's attack on Si, or any bond of Si or Ge but Si–O, and nothing tested HfO₂, ZrO₂, a low-k film or any III–V compound but AlN. For Si–Si and Si–H bonds, ωB97M-V's barriers are 4 kJ/mol (5%) off on average against five etch rates of silicon, in baths with no oxidant. In our oxidations by peroxides, ωB97M-V is on average 14 kJ/mol (about 12% of the barrier) above CCSD(T) at 100 highest saddles whose O–O is over 1.7 Å, by up to 49, but on average level with it at 292 shorter ones. So a barrier with a long O–O is probably too high, and its choice between two mechanisms with unlike O–O lengths is unreliable. The products' complex is the lowest oxidised form that was found, which may lie further steps beyond the last saddle. In our own tests, three new searches in place of the one, with an earlier and less thorough way of following them up, moved 102 barriers by 4 kJ/mol (6%) on average, 13 of them by over 10, and by at most 26. Converging and vibrating the structures again in a triple-zeta basis on every atom moved 21 smaller cases' barriers by 1.2 kJ/mol (1.4%) on average, and by at most 4. The forces leave out the grid's response. Adding it, on a finer grid, moved 34 structures' free energies by 0.3 kJ/mol on average (0.4% of a typical barrier), and by at most 3.", "separate_reactants": {"about": "The zero of every level is the cluster alone at 1 mol/L, and the etchant together with its waters at 1 mol/L, each in the continuum. That leaves out the coming together of HSO₅⁻ and H₃O⁺ from a dilute bath, whose free energy is +20 kJ/mol by ωB97M-V at 1 mol/L, from three waters round each.", "cluster": {"centre": "Si2", "centre's_charge": 0.14, "centre's_neighbours": [{"atoms": "Si2–H8", "group": "H, which leaves", "length_ang": 1.49, "bond_order": 0.96, "charge": -0.1}, {"atoms": "Si2–Ge1", "group": "GeH₃", "length_ang": 2.39, "bond_order": 0.99, "charge": 0.24, "angle_from_the_leaving_atom": 109}, {"atoms": "Si2–Ge3", "group": "GeH₃", "length_ang": 2.391, "bond_order": 0.99, "charge": 0.24, "angle_from_the_leaving_atom": 109}, {"atoms": "Si2–Ge4", "group": "GeH₃", "length_ang": 2.39, "bond_order": 0.99, "charge": 0.24, "angle_from_the_leaving_atom": 109}], "highest_filled_eV": -9.488, "lowest_empty_eV": 1.269}, "etchant_with_its_waters": {"molecules": "HSO₅⁻ + H₃O⁺ + 2 H₂O", "highest_filled_eV": -10.793}}, "mechanism": "oxidation in one step", "lowest_path_found": [{"point": "the reactants' complex", "molecules": "HSO₅⁻ + Ge₃SiH₁₀ + H₃O⁺ + 2 H₂O", "free_energy_at_25_C_kJ_per_mol": {"ωB97M-V": 28.7, "PBE0-D3(BJ)": 29.8, "r²SCAN-D4": 31.4, "LC-ωPBE-D3(BJ)": 27.9, "ωB97M-V in C-PCM": 40.0}, "energy_without_thermal_terms_by_ωB97M-V_kJ_per_mol": -27.5, "centre": "Si2", "centre's_charge": 0.13, "centre's_neighbours": [{"atoms": "Si2–H5", "group": "H, which leaves", "length_ang": 1.492, "bond_order": 0.96, "charge": -0.1}, {"atoms": "Si2–Ge1", "group": "GeH₃", "length_ang": 2.393, "bond_order": 0.99, "charge": 0.24, "angle_from_the_leaving_atom": 106}, {"atoms": "Si2–Ge3", "group": "GeH₃", "length_ang": 2.392, "bond_order": 1.0, "charge": 0.24, "angle_from_the_leaving_atom": 107}, {"atoms": "Si2–Ge4", "group": "GeH₃", "length_ang": 2.396, "bond_order": 0.99, "charge": 0.25, "angle_from_the_leaving_atom": 107}]}, {"point": "saddle 1", "what": "Between the two ends of its descents, Si2–O6 forms, H5–O6 forms, Si2–H5 breaks, O6–O7 breaks, H24 moves from O6 to O12 and H29 moves from O13 to O10.", "unstable_mode_per_cm": "780i", "that_mode_mostly_changes": ["H5–O6", "Si2–H5"], "free_energy_at_25_C_kJ_per_mol": {"ωB97M-V": 135.8, "PBE0-D3(BJ)": 103.2, "r²SCAN-D4": 72.8, "LC-ωPBE-D3(BJ)": 150.4, "ωB97M-V in C-PCM": 155.4}, "energy_without_thermal_terms_by_ωB97M-V_kJ_per_mol": 87.5, "centre": "Si2", "centre's_charge": 0.16, "centre's_neighbours": [{"atoms": "Si2–H5", "group": "H, which leaves", "length_ang": 1.579, "bond_order": 0.67, "charge": -0.01}, {"atoms": "Si2–Ge1", "group": "GeH₃", "length_ang": 2.396, "bond_order": 0.98, "charge": 0.26, "angle_from_the_leaving_atom": 104}, {"atoms": "Si2–Ge3", "group": "GeH₃", "length_ang": 2.392, "bond_order": 0.99, "charge": 0.27, "angle_from_the_leaving_atom": 104}, {"atoms": "Si2–Ge4", "group": "GeH₃", "length_ang": 2.391, "bond_order": 0.99, "charge": 0.26, "angle_from_the_leaving_atom": 107}, {"atoms": "Si2–O6", "group": "OH(O)", "length_ang": 2.942, "bond_order": 0.1, "charge": -0.41, "hydrogen_bonds_accepted": 0, "angle_from_the_leaving_atom": 10}], "other_changing_bonds": [{"atoms": "H5–O6", "length_ang": 1.416, "bond_order": 0.26}, {"atoms": "O6–O7", "length_ang": 1.744, "bond_order": 0.64}, {"atoms": "O10–H29", "length_ang": 1.537, "bond_order": 0.18}, {"atoms": "O13–H29", "length_ang": 1.026, "bond_order": 0.64}]}, {"point": "the products' complex", "molecules": "Ge₃SiH₉SO₄⁻ + H₃O⁺ + 3 H₂O", "free_energy_at_25_C_kJ_per_mol": {"ωB97M-V": -398.1, "PBE0-D3(BJ)": -395.3, "r²SCAN-D4": -385.0, "LC-ωPBE-D3(BJ)": -407.9, "ωB97M-V in C-PCM": -386.2}, "energy_without_thermal_terms_by_ωB97M-V_kJ_per_mol": -460.1, "centre": "Si2", "centre's_charge": 0.54, "centre's_neighbours": [{"atoms": "Si2–H5", "group": "H(O), which leaves", "length_ang": 5.094, "bond_order": 0, "charge": 0.42}, {"atoms": "Si2–Ge1", "group": "GeH₃", "length_ang": 2.39, "bond_order": 0.97, "charge": 0.25}, {"atoms": "Si2–Ge3", "group": "GeH₃", "length_ang": 2.395, "bond_order": 0.96, "charge": 0.23}, {"atoms": "Si2–Ge4", "group": "GeH₃", "length_ang": 2.395, "bond_order": 0.96, "charge": 0.22}, {"atoms": "Si2–O10", "group": "O(S)", "length_ang": 1.715, "bond_order": 0.65, "charge": -0.93, "hydrogen_bonds_accepted": 0}]}], "barrier": {"at_25_C_kJ_per_mol": {"ωB97M-V": 135.8, "PBE0-D3(BJ)": 103.2, "r²SCAN-D4": 72.8, "LC-ωPBE-D3(BJ)": 150.4, "ωB97M-V in C-PCM": 155.4}, "range_over_the_methods_kJ_per_mol": 82.6, "that_range_as_percent_of_ωB97M-V's_barrier": 61, "by_ωB97M-V_it_runs": "from the separate reactants to saddle 1", "its_parts_by_ωB97M-V_kJ_per_mol": {"energy_in_a_vacuum": 87.5, "the_continuum": 0.0, "zero_point_energy": -6.2, "thermal_enthalpy": 1.6, "minus_T_times_entropy": 52.9}, "the_same_rise_by_the_structures'_B3LYP-D4_kJ_per_mol": 98.9}, "rates": [{"celsius": 25, "barrier_by_ωB97M-V_kJ_per_mol": 135.8, "log10_of_the_rate_per_second_with_1_mol_per_L_of_etchant_with_its_parts_together": {"ωB97M-V": -11.0, "PBE0-D3(BJ)": -5.3, "r²SCAN-D4": 0.0, "LC-ωPBE-D3(BJ)": -13.5, "ωB97M-V in C-PCM": -14.4}}, {"celsius": 80, "barrier_by_ωB97M-V_kJ_per_mol": 146.1, "log10_of_the_rate_per_second_with_1_mol_per_L_of_etchant_with_its_parts_together": {"ωB97M-V": -8.7, "PBE0-D3(BJ)": -3.9, "r²SCAN-D4": 0.6, "LC-ωPBE-D3(BJ)": -10.9, "ωB97M-V in C-PCM": -11.6}}, {"celsius": 130, "barrier_by_ωB97M-V_kJ_per_mol": 155.4, "log10_of_the_rate_per_second_with_1_mol_per_L_of_etchant_with_its_parts_together": {"ωB97M-V": -7.2, "PBE0-D3(BJ)": -3.0, "r²SCAN-D4": 1.0, "LC-ωPBE-D3(BJ)": -9.1, "ωB97M-V in C-PCM": -9.8}}], "net_reaction": {"about": "That bond's reaction with the neutral reagent, between separate molecules in the continuum with no explicit water, each at 1 mol/L but for water, which is pure. The path's own products may differ from these, as by taking up water. Against eight measured equilibria, ωB97M-V's net reactions are 28 kJ/mol (109%) too favourable for the four in which HF replaces a borate's OH, and 6 (47%) off on average for the rest.", "smiles": "O=S(=O)(O)OO + [GeH3][SiH]([GeH3])[GeH3] >> O=S(=O)(O)O + O[Si]([GeH3])([GeH3])[GeH3]", "free_energy_at_25_C_kJ_per_mol": {"ωB97M-V": -419.1, "PBE0-D3(BJ)": -412.2, "r²SCAN-D4": -407.7, "LC-ωPBE-D3(BJ)": -422.7, "CCSD(T)": -427.7, "ωB97M-V in C-PCM": -415.7}, "energy_without_thermal_terms_by_ωB97M-V_kJ_per_mol": -423.9}, "starts_in_the_search": 11995, "doubts": ["Some of these results are doubtful; see the notes after them."], "series": ["Si–H, with H or GeH₃ on the centre, in which what changes is the number of GeH₃ groups on the centre", "Si–H, with OH or GeH₃ on the centre, in which what changes is the number of GeH₃ groups on the centre", "Si–H, with F or GeH₃ on the centre, in which what changes is the number of GeH₃ groups on the centre", "Si–H, with SiH₃ or GeH₃ on the centre, in which what changes is the number of GeH₃ groups on the centre", "M–H with three M′H₃ groups, in which what changes is the elements M and M′", "Si(GeH₃)₃–H with each etchant"], "structures_ang": {"the separate cluster": ["Ge -1.909 -0.690 0.993", "Si -0.333 0.466 -0.381", "Ge 1.278 1.575 0.994", "Ge 0.770 -1.084 -1.828", "H -2.629 0.277 1.957", "H -1.181 -1.755 1.840", "H -2.979 -1.405 0.141", "H -1.051 1.481 -1.202", "H 0.602 2.580 1.951", "H 2.040 0.540 1.848", "H 2.310 2.343 0.141", "H 1.814 -0.373 -2.716", "H 1.503 -2.151 -0.988", "H -0.236 -1.806 -2.750"], "the reactants' complex": ["Ge 0.488 0.885 2.223", "Si 1.385 -1.325 2.034", "Ge -0.364 -2.950 1.887", "Ge 2.966 -1.597 0.255", "H 2.115 -1.585 3.309", "O 1.312 1.648 -1.498", "O 0.673 0.399 -1.188", "S 0.135 -0.350 -2.570", "O -0.536 -1.477 -1.949", "O 1.293 -0.659 -3.372", "O -0.771 0.612 -3.204", "O -2.497 1.658 -1.514", "O -0.700 3.257 -0.536", "O -2.638 -0.503 -0.170", "H 0.163 1.176 3.706", "H -0.813 1.066 1.421", "H 1.495 1.951 1.743", "H -1.483 -2.648 2.908", "H 0.185 -4.362 2.189", "H -0.993 -2.976 0.482", "H 3.566 -0.250 -0.194", "H 4.130 -2.490 0.746", "H 2.336 -2.289 -0.967", "H 0.627 2.297 -1.181", "H -0.752 4.179 -0.839", "H -1.936 1.300 -2.271", "H -1.887 2.326 -1.051", "H -2.623 0.841 -0.885", "H -0.644 3.300 0.434", "H -1.976 -1.030 -0.664", "H -2.255 -0.401 0.718"], "saddle 1": ["Ge -3.092 -0.222 -0.284", "Si -1.358 1.215 0.534", "Ge -1.714 3.528 0.037", "Ge -0.790 0.813 2.821", "H -0.094 0.840 -0.334", "O 1.266 0.775 -0.722", "O 2.894 0.697 -1.342", "S 3.205 -0.723 -1.958", "O 4.445 -0.494 -2.682", "O 2.083 -1.078 -2.849", "O 3.328 -1.678 -0.855", "O 1.918 -0.831 1.303", "O -0.121 -2.057 -1.984", "O -0.054 -2.488 0.456", "H -4.465 0.435 -0.041", "H -2.908 -0.458 -1.797", "H -3.051 -1.581 0.441", "H -2.960 4.022 0.799", "H -0.495 4.361 0.475", "H -1.943 3.722 -1.474", "H 0.553 1.482 3.168", "H -1.892 1.415 3.718", "H -0.696 -0.698 3.099", "H 1.506 0.320 0.142", "H -0.104 -2.213 -0.918", "H 2.648 -1.232 0.782", "H 0.595 -1.881 0.896", "H 2.265 -0.615 2.181", "H 0.768 -1.652 -2.296", "H -0.824 -1.412 -2.187", "H -0.914 -2.312 0.872"], "the products' complex": ["Ge 0.944 -2.331 -0.434", "Si 1.204 -0.277 0.758", "Ge 3.221 0.863 0.151", "Ge 1.014 -0.630 3.120", "H -3.809 -0.726 1.548", "O -2.884 -0.776 1.263", "O 0.450 2.815 1.251", "S -0.689 2.020 0.833", "O -1.549 1.600 1.937", "O -0.115 0.671 0.208", "O -1.441 2.601 -0.284", "O -1.701 1.046 -2.392", "O -2.647 -1.075 -1.410", "O 0.730 0.606 -3.142", "H -0.447 -2.940 -0.173", "H 2.024 -3.326 0.037", "H 1.108 -2.126 -1.955", "H 3.666 1.865 1.234", "H 2.993 1.633 -1.168", "H 4.355 -0.158 -0.068", "H 2.168 -1.554 3.560", "H -0.324 -1.309 3.469", "H 1.123 0.696 3.896", "H -2.477 0.065 1.565", "H -2.737 -0.960 -0.423", "H -0.740 0.866 -2.697", "H -2.086 0.152 -2.001", "H -1.634 1.683 -1.618", "H -2.022 -1.809 -1.522", "H 0.958 -0.317 -2.938", "H 1.345 1.132 -2.602"]}, "notes_on_the_results": {"doubts": ["The structures' own method gives a barrier 37 kJ/mol lower, so ωB97M-V's own saddle may lie elsewhere."]}, "run_times": ["search by a learned potential (OrbMol-v2) plus a model of solvation, 2 runs (31 atoms): 557 to 799 s each on 32 vCPUs (AMD EPYC).", "convergence of saddles, with the descents to their ends, by B3LYP-D4 in C-PCM water, in PySCF, 2 runs (31 atoms): 2,048 to 3,086 s each on 16 vCPUs (AMD EPYC, Intel Xeon).", "relaxation of the lowest candidates by B3LYP-D4 in C-PCM water, in PySCF, 2 runs (31 atoms): 1,049 to 1,070 s each on 16 vCPUs (AMD EPYC, Intel Xeon).", "vibrations by B3LYP-D4 in C-PCM water, in PySCF, 3 runs (31 atoms): 1,761 to 1,850 s each on 32 vCPUs (AMD EPYC).", "def2-TZVPD single points in PySCF, in four functionals in SMD water, and in ωB97M-V also in C-PCM and a vacuum, 4 runs (31 atoms): 1,020 to 1,760 s each on 8 vCPUs (AMD EPYC).", "search by a learned potential (OrbMol-v2) plus a model of solvation, 5 runs (14 to 17 atoms): 23 to 750 s each on 16 vCPUs (AMD EPYC, Intel Xeon).", "relaxation of the lowest candidates by B3LYP-D4 in C-PCM water, in PySCF, 3 runs (7 to 14 atoms): 51 to 132 s each on 4 vCPUs (AMD EPYC).", "vibrations by B3LYP-D4 in C-PCM water, in PySCF, 4 runs (14 to 17 atoms): 179 to 281 s each on 16 vCPUs (AMD EPYC, Intel Xeon).", "relaxation of the lowest candidates by B3LYP-D4 in C-PCM water, in PySCF, 3 runs (15 to 17 atoms): 36 to 1,300 s each on 8 vCPUs (AMD EPYC).", "def2-TZVPD single points in PySCF, in four functionals in SMD water, and in ωB97M-V also in C-PCM and a vacuum, 6 runs (7 to 17 atoms): 83 to 347 s each on 4 vCPUs (AMD EPYC).", "search by a learned potential (OrbMol-v2) plus a model of solvation, 2 runs (7 to 8 atoms): 141 to 193 s each on 4 vCPUs (AMD EPYC).", "vibrations by B3LYP-D4 in C-PCM water, in PySCF, 2 runs (7 to 8 atoms): 86 to 151 s each on 4 vCPUs (AMD EPYC)."]}